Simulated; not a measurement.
{"step": "CH3C(O)CHCHCHCH* + O* → CH2C(O)CHCHCHCH* + OH*", "face": "Ir(211)", "about": "Part of a network of reactions for the thermal atomic layer deposition of Ir on itself. The slab was cut from the crystal at rev-vdW-DF2's lattice (a = 3.859 Å), and is 8.5 Å thick, with its lowest 50% of atoms held. It has (111) terraces three atoms wide, between (100) steps. In rev-vdW-DF2's tests of this slab with Cl, CO and an adatom, a finer k-mesh than the energies' moved an energy of adsorption by up to 0.008 eV (0.4%), a wider cell (where the site was the same) by 0.009 eV (0.5%), and more held layers by 0.02 eV (1.2%), where the percentages are of those energies' mean size.", "method": "Plane-wave PAW DFT in our DFT code. rev-vdW-DF2 made the structures and vibrations, from starts that learned potentials proposed, and r²SCAN+rVV10, optB88-vdW and RPBE are single points on those structures. optB88-vdW is close kin to rev-vdW-DF2, so their agreement shows little, and RPBE has no dispersion, so it binds large fragments too weakly. A star marks what is adsorbed. Each fragment is alone in its cell on a clean face, where a film that grows is crowded and rough. Energies are electronic, with no zero-point energy unless they say so. The slab is Ir72, with its lowest 36 atoms held, in a cell of 1.09 nm² by 25 Å, with a dipole correction. Its k-mesh is 2×2 shifted for structures and 3×3 shifted for energies, which are extrapolated from a Gaussian smearing of 0.2 eV. Each energy had a search for lower electronic states. rev-vdW-DF2's also tested for a magnet, and the other methods have spin only where it found one. Wavenumbers are with the slab held still, so by the reduced mass the stretch of a bond to one of its atoms is too low, by up to about half where that atom is much the lighter. Reactants and products are each at their lowest found, and apart, from runs that aren't among those timed here. Atoms count as bonded within 1.22 times the sum of their covalent radii plus 0.1 Å, and hollows of different stacking aren't told apart.", "search": "The learned potential PET-MAD began 18 scans and 40 guesses with the bonds half made, and refined the lowest, which it also tried at 24 other places. Another learned potential climbed from 32 copies of the lowest tops. DFT tried 3 of the lowest paths, and a lower one may exist. Moves between sites and conformers are taken to be faster than the step. One calculator jumped between all these structures, which is the likely cause of any warning on its trajectory's energy.", "known_errors": ["Against 15 barriers of small molecules on Ru, Rh, Ir and NiAl, derived from measurements (three are those of functionals that match molecular beams, one of them RPBE), the mean absolute error was 0.41 eV (46% of the mean size) in rev-vdW-DF2, 0.50 (55%) in r²SCAN+rVV10, 0.35 (39%) in optB88-vdW and 0.16 (18%) in RPBE. On average rev-vdW-DF2 put the 7 from the gas 0.56 eV (77%) too low, the 5 splittings on the surface 0.29 eV (31%) too low and the 3 recombinations 0.28 eV (22%) too high. In rev-vdW-DF2, 29 differences between them of over 0.2 eV (0.87 on average) were 58% off, and 86% had the right sign. So rev-vdW-DF2 missed our pass mark (0.2 eV and 25%, with differences under 50% off and 85% right in sign). RPBE met it. Trends between faces are barely tested. No measured case had a halogen, a precursor or a large ligand, or was on Mo or a silicide.", "A random 162 steps were searched again on PET-MAD alone, about three times as hard and from another seed. In rev-vdW-DF2 its top was over 0.1 eV lower (about 14% of a typical barrier) in 24, and that much higher in 11. Only 10 of the lower ones were converged saddles that lead to the products, and those were at most 0.5 eV lower.", "As a test of the program alone, VASP made r²SCAN+rVV10 single points on the same structures for 1099 steps of smaller fragments without spin. Its barriers differed from our DFT code's by a mean 0.004 eV (0.6% of their mean size), and by at most 0.03."], "outcome": "The top is a saddle that was converged on DFT's forces, with a negative curvature along its mode. DFT relaxations from its two sides gave the structures before and after it. Those could stop at 0.05 eV/Å, so either may be a shelf and no true minimum.", "top_above_the_reactants_eV": {"rev-vdW-DF2": 1.2, "r²SCAN+rVV10": 1.19, "optB88-vdW": 1.15, "RPBE": 1.36, "range": "0.21 eV, 17% of their mean size (0.05 eV without RPBE)"}, "reaction_energy_eV": {"rev-vdW-DF2": -0.35, "r²SCAN+rVV10": -0.51, "optB88-vdW": -0.35, "RPBE": -0.12, "range": "0.39 eV, 117% of their mean size (0.16 eV without RPBE)", "signs": "agree"}, "rates": {"about": "By transition-state theory, at kT/h over the highest in free energy of the top and the two sides, with no tunnelling, diffusion or count of equivalent paths. Where two fragments meet, a constant is per site, and is to be multiplied by both coverages. The adsorbate's atoms vibrate harmonically on a rigid slab, with imaginary modes and those under 50 cm⁻¹ raised to that, which understates the entropy of what is loosely bound.", "°C": [200, 300, 400], "forward": {"rev-vdW-DF2_zero_point_change_to_the_top_eV": -0.08, "rev-vdW-DF2_prefactor_over_the_top_at_300_°C_per_s": "2.5e+12", "log10_rate_constant_per_s": {"rev-vdW-DF2": [0.5, 2.6, 4.0], "r²SCAN+rVV10": [0.5, 2.6, 4.1], "optB88-vdW": [1.0, 3.0, 4.4], "RPBE": [-1.2, 1.2, 2.8], "range": [2.2, 1.8, 1.6], "range_without_RPBE": [0.5, 0.4, 0.4]}}, "backward": {"rev-vdW-DF2_zero_point_change_to_the_top_eV": -0.1, "rev-vdW-DF2_prefactor_over_the_top_at_300_°C_per_s": "4.3e+12", "log10_rate_constant_per_s": {"rev-vdW-DF2": [-2.9, -0.2, 1.8], "r²SCAN+rVV10": [-4.5, -1.5, 0.6], "optB88-vdW": [-2.3, 0.3, 2.1], "RPBE": [-2.1, 0.5, 2.3], "range": [2.4, 2.0, 1.7], "range_without_RPBE": [2.2, 1.8, 1.5]}}}, "in_rev-vdW-DF2": {"apart": {"CH3C(O)CHCHCHCH*": "C to 2 Ir; C to 1 Ir (×4); O to 1 Ir", "O*": "O to 2 Ir", "CH2C(O)CHCHCHCH*": "C to 2 Ir; C to 1 Ir (×4); O to 1 Ir", "OH*": "O to 2 Ir"}, "along_the_path": {"before": {"eV_against_the_top_on_the_structures_mesh": -0.73, "parting_C10–H12_Å": 1.1, "forming_H12–O15_Å": 2.27, "bonded": "C to 2 Ir; C to 1 Ir (×3); O to 1 Ir; O to 2 Ir"}, "top": {"eV_against_the_top_on_the_structures_mesh": 0.0, "parting_C10–H12_Å": 1.52, "forming_H12–O15_Å": 1.13, "bonded": "C to 2 Ir; C to 1 Ir (×3); O to 1 Ir; O to 2 Ir"}, "after": {"eV_against_the_top_on_the_structures_mesh": -0.04, "parting_C10–H12_Å": 1.87, "forming_H12–O15_Å": 1.01, "bonded": "C to 2 Ir; C to 1 Ir (×3); O to 1 Ir; O to 2 Ir"}}, "at_the_top": {"bonds_to_the_slab_Å": {"C1–Ir(s)": [1.98, 2.37], "C3–Ir(s)": [2.23], "C5–Ir(s)": [2.16], "C7–Ir(s)": [2.17], "O14–Ir(s)": [2.13], "O15–Ir(s)": [2.02, 2.04]}, "own_bonds_Å": {"C1–C3": 1.41, "C3–C5": 1.43, "C5–C7": 1.51, "C7–C9": 1.49, "C9–C10": 1.39, "C9–O14": 1.3}, "bader_charge_e": -1.16, "bader_charges_e": {"C1": -0.23, "C3": -0.07, "C5": -0.09, "C7": -0.09, "C9": 0.68, "C10": -0.16, "O14": -1.04, "O15": -0.93}, "work_function_eV": {"clean": 5.53, "with_it": 4.84}, "d_band_centre_of_the_bonded_atoms_when_clean_eV": -2.03, "largest_move_of_a_slab_atom_Å": 0.18, "wavenumbers_cm-1": "742i 126 136 181 187 217 255 278 309 320 373 427 466 526 541 554 628 659 672 696 801 875 896 915 944 980 1005 1009 1072 1083 1167 1193 1249 1290 1299 1387 1394 1416 1536 2981 2991 3024 3027 3041 3118", "structure_Å": "C1 0.00 0.00 1.44; H2 0.56 0.94 1.59; C3 0.46 -1.11 2.19; H4 1.30 -0.97 2.88; C5 0.01 -2.44 1.95; H6 0.61 -3.20 2.46; C7 -1.36 -2.91 1.55; H8 -2.18 -2.39 2.06; C9 -1.33 -4.38 1.81; C10 -2.19 -4.97 2.74; H11 -2.67 -4.30 3.46; H12 -3.45 -5.30 1.95; H13 -1.96 -5.98 3.07; O14 -0.39 -5.06 1.21; O15 -4.30 -5.86 1.48; Ir(s) 0.86 -1.75 0.09; Ir(s) -1.43 0.04 0.07; Ir(s) -1.68 -2.59 -0.58; Ir(s) 0.40 -4.37 -0.64; Ir(s) -5.62 -5.19 0.08; Ir(s) -3.47 -7.02 0.05"}}, "run_times": ["a search for a fragment's poses with the learned potential PET-MAD (86 atoms): 1,039 s on 16 vCPUs (Intel Xeon).", "a search for a step's saddles with the learned potential PET-MAD (87 atoms): 1,810 s on 16 vCPUs (Intel Xeon).", "rev-vdW-DF2 search for a saddle and its ends in our DFT code, with the learned potential PET-MAD choosing the steps, 2 runs (87 atoms): 386 to 611 s each on 16 vCPUs (AMD EPYC).", "rev-vdW-DF2 relaxation of a slab in our DFT code (72 atoms): 37 s on 16 vCPUs (AMD EPYC).", "rev-vdW-DF2 single point on a slab in our DFT code, with a search for lower electronic states, 3 runs (72 to 87 atoms): 23 to 336 s each on 16 vCPUs (AMD EPYC).", "r²SCAN+rVV10 single point on a slab in our DFT code, with a search for lower electronic states, 2 runs (72 to 87 atoms): 120 to 314 s each on 16 vCPUs (AMD EPYC, Intel Xeon).", "optB88-vdW single point on a slab in our DFT code, with a search for lower electronic states, 2 runs (72 to 87 atoms): 48 to 108 s each on 16 vCPUs (AMD EPYC, Intel Xeon).", "RPBE single point on a slab in our DFT code, with a search for lower electronic states, 2 runs (72 to 87 atoms): 37 to 56 s each on 16 vCPUs (AMD EPYC).", "searches for saddles and their ends with a learned potential, and not DFT (87 atoms): 17 s on one shared H100.", "rev-vdW-DF2 force constants of an adsorbate by finite differences in our DFT code, 3 runs (87 atoms): 503 to 1,061 s each on 16 vCPUs (AMD EPYC, Intel Xeon)."]}